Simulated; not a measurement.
{"series": "on amorphous InGaZnO₄ with 6.9 OH per nm²: AlL₃ binds at O–H and loses L as HL", "what_changes": "the ligand L", "about": "These values are gathered from the members' own records, and the series may have further members that aren't given here. A pair of members is compared in the methods that have both. The methods disagree on it if two put it in opposite orders, each by more than any stated margin, and it's otherwise too close to tell if one is within that margin. Signs are counted likewise. A percentage is null where the mean size is within the margin. Agreement between methods doesn't show that they're right.", "quantities": [{"quantity": "the barrier from the lowest earlier minimum on the surface to the saddle, in eV", "methods_and_checks": ["Plane-wave PAW DFT on slabs in VASP 6.6.1, with no zero-point terms. A learned potential proposed the structures, r²SCAN+rVV10 converged them, and any other method is a single point on those. This sort of step missed our check against measurements. Against 4 measured apparent activation energies, of silanes with silica's OH and of water with Al–CH₃, with zero-point terms added, r²SCAN+rVV10 was off by 0.27 eV on average (31% of their mean size), and too low in 2. On the same structures the error was 0.26 eV (30%) in HSE06-D3(BJ), 0.28 eV (33%) in rev-vdW-DF2, 0.48 eV (56%) in RPBE. Of 5 differences over 0.3 eV between those cases, r²SCAN+rVV10 had the right sign in 3, and was off by 0.45 eV (55%) on average. One reference was measured in supercritical CO₂, and one is our slope through two measured rates. No barrier of a metal precursor, or on a nitride, was checked. As a rough test of energies, one molecule's ligand exchanges in r²SCAN+rVV10 released this share of a whole cycle's measured heat, which includes the film's condensation: 72% for Al₂O₃. These checks, and any counts of repeated searches, are from calculations in our DFT code, another code. On our DFT code's structures for 81 cases, VASP's barriers and energies differed from that code's by a mean 0.016 eV in r²SCAN+rVV10 (1.4% of their mean size), by 0.009 eV or less in HSE06-D3(BJ) and RPBE (under 1%), and by 0.031 eV in rev-vdW-DF2 (3%). In the 38 quickest of 64 cases that were repeated whole, r²SCAN+rVV10's values differed by a median 0.013 eV (1%). But three of those searches ended with another path or site, and had values up to fourfold, or 1.5 eV, apart. RPBE has no dispersion term, so can put a state that dispersion binds, as it does a large adsorbed molecule, far too high. The methods' agreement is therefore also counted without it."], "members": [{"member": "Cl (monomer)", "note": "Its own record lists a doubt. It lies at whichever site of one amorphous patch its own search chose, so a difference from another member can be that of their sites. Its saddle is very loose, or another motion's.", "r²SCAN+rVV10": 1.0, "HSE06-D3(BJ)": 0.82, "rev-vdW-DF2": 0.76, "RPBE": 0.08}, {"member": "Et (monomer)", "note": "It lies at whichever site of one amorphous patch its own search chose, so a difference from another member can be that of their sites.", "r²SCAN+rVV10": 0.43, "HSE06-D3(BJ)": 0.48, "rev-vdW-DF2": 0.35, "RPBE": 0.29}], "agreement": {"margin": 0.03, "all methods but RPBE": {"on_each_member's_sign": {"agree": 2, "disagree": 0}, "on_each_pair's_order": {"agree": 1, "disagree": 0}}, "all methods": {"on_each_member's_sign": {"agree": 2, "disagree": 0}, "on_each_pair's_order": {"agree": 0, "disagree": 1}}, "HSE06-D3(BJ) against r²SCAN+rVV10": {"on_each_member's_sign": {"agree": 2, "disagree": 0}, "on_each_pair's_order": {"agree": 1, "disagree": 0}, "mean_difference": -0.065, "mean_absolute_difference_as_percent_of_the_mean_size": 16.1, "mean_absolute_difference_in_changes_between_members_as_percent_of_their_mean_size": 40.4}, "rev-vdW-DF2 against r²SCAN+rVV10": {"on_each_member's_sign": {"agree": 2, "disagree": 0}, "on_each_pair's_order": {"agree": 1, "disagree": 0}, "mean_difference": -0.16, "mean_absolute_difference_as_percent_of_the_mean_size": 22.4, "mean_absolute_difference_in_changes_between_members_as_percent_of_their_mean_size": 28.1}, "RPBE against r²SCAN+rVV10": {"on_each_member's_sign": {"agree": 2, "disagree": 0}, "on_each_pair's_order": {"agree": 0, "disagree": 1}, "mean_difference": -0.53, "mean_absolute_difference_as_percent_of_the_mean_size": 74.1, "mean_absolute_difference_in_changes_between_members_as_percent_of_their_mean_size": 136.8}}}, {"quantity": "the largest rise on the whole way from the reactants to the products, any desorption included, in eV", "methods_and_checks": ["Plane-wave PAW DFT on slabs in VASP 6.6.1, with no zero-point terms. A learned potential proposed the structures, r²SCAN+rVV10 converged them, and any other method is a single point on those. This sort of step missed our check against measurements. Against 4 measured apparent activation energies, of silanes with silica's OH and of water with Al–CH₃, with zero-point terms added, r²SCAN+rVV10 was off by 0.27 eV on average (31% of their mean size), and too low in 2. On the same structures the error was 0.26 eV (30%) in HSE06-D3(BJ), 0.28 eV (33%) in rev-vdW-DF2, 0.48 eV (56%) in RPBE. Of 5 differences over 0.3 eV between those cases, r²SCAN+rVV10 had the right sign in 3, and was off by 0.45 eV (55%) on average. One reference was measured in supercritical CO₂, and one is our slope through two measured rates. No barrier of a metal precursor, or on a nitride, was checked. As a rough test of energies, one molecule's ligand exchanges in r²SCAN+rVV10 released this share of a whole cycle's measured heat, which includes the film's condensation: 72% for Al₂O₃. These checks, and any counts of repeated searches, are from calculations in our DFT code, another code. On our DFT code's structures for 81 cases, VASP's barriers and energies differed from that code's by a mean 0.016 eV in r²SCAN+rVV10 (1.4% of their mean size), by 0.009 eV or less in HSE06-D3(BJ) and RPBE (under 1%), and by 0.031 eV in rev-vdW-DF2 (3%). In the 38 quickest of 64 cases that were repeated whole, r²SCAN+rVV10's values differed by a median 0.013 eV (1%). But three of those searches ended with another path or site, and had values up to fourfold, or 1.5 eV, apart. RPBE has no dispersion term, so can put a state that dispersion binds, as it does a large adsorbed molecule, far too high. The methods' agreement is therefore also counted without it."], "members": [{"member": "Cl (monomer)", "note": "Its own record lists a doubt. It lies at whichever site of one amorphous patch its own search chose, so a difference from another member can be that of their sites.", "r²SCAN+rVV10": 1.2, "HSE06-D3(BJ)": 0.97, "rev-vdW-DF2": 0.85, "RPBE": 0.08}, {"member": "Et (monomer)", "note": "It lies at whichever site of one amorphous patch its own search chose, so a difference from another member can be that of their sites.", "r²SCAN+rVV10": 0.43, "HSE06-D3(BJ)": 0.48, "rev-vdW-DF2": 0.35, "RPBE": 0.29}], "agreement": {"margin": 0.03, "all methods but RPBE": {"on_each_member's_sign": {"agree": 2, "disagree": 0}, "on_each_pair's_order": {"agree": 1, "disagree": 0}}, "all methods": {"on_each_member's_sign": {"agree": 2, "disagree": 0}, "on_each_pair's_order": {"agree": 0, "disagree": 1}}, "HSE06-D3(BJ) against r²SCAN+rVV10": {"on_each_member's_sign": {"agree": 2, "disagree": 0}, "on_each_pair's_order": {"agree": 1, "disagree": 0}, "mean_difference": -0.09, "mean_absolute_difference_as_percent_of_the_mean_size": 17.2, "mean_absolute_difference_in_changes_between_members_as_percent_of_their_mean_size": 36.4}, "rev-vdW-DF2 against r²SCAN+rVV10": {"on_each_member's_sign": {"agree": 2, "disagree": 0}, "on_each_pair's_order": {"agree": 1, "disagree": 0}, "mean_difference": -0.215, "mean_absolute_difference_as_percent_of_the_mean_size": 26.4, "mean_absolute_difference_in_changes_between_members_as_percent_of_their_mean_size": 35.1}, "RPBE against r²SCAN+rVV10": {"on_each_member's_sign": {"agree": 2, "disagree": 0}, "on_each_pair's_order": {"agree": 0, "disagree": 1}, "mean_difference": -0.63, "mean_absolute_difference_as_percent_of_the_mean_size": 77.3, "mean_absolute_difference_in_changes_between_members_as_percent_of_their_mean_size": 127.3}}}, {"quantity": "the saddle's energy from the gas, in eV", "methods_and_checks": ["Plane-wave PAW DFT on slabs in VASP 6.6.1, with no zero-point terms. A learned potential proposed the structures, r²SCAN+rVV10 converged them, and any other method is a single point on those. This sort of step missed our check against measurements. Against 4 measured apparent activation energies, of silanes with silica's OH and of water with Al–CH₃, with zero-point terms added, r²SCAN+rVV10 was off by 0.27 eV on average (31% of their mean size), and too low in 2. On the same structures the error was 0.26 eV (30%) in HSE06-D3(BJ), 0.28 eV (33%) in rev-vdW-DF2, 0.48 eV (56%) in RPBE. Of 5 differences over 0.3 eV between those cases, r²SCAN+rVV10 had the right sign in 3, and was off by 0.45 eV (55%) on average. One reference was measured in supercritical CO₂, and one is our slope through two measured rates. No barrier of a metal precursor, or on a nitride, was checked. As a rough test of energies, one molecule's ligand exchanges in r²SCAN+rVV10 released this share of a whole cycle's measured heat, which includes the film's condensation: 72% for Al₂O₃. These checks, and any counts of repeated searches, are from calculations in our DFT code, another code. On our DFT code's structures for 81 cases, VASP's barriers and energies differed from that code's by a mean 0.016 eV in r²SCAN+rVV10 (1.4% of their mean size), by 0.009 eV or less in HSE06-D3(BJ) and RPBE (under 1%), and by 0.031 eV in rev-vdW-DF2 (3%). In the 38 quickest of 64 cases that were repeated whole, r²SCAN+rVV10's values differed by a median 0.013 eV (1%). But three of those searches ended with another path or site, and had values up to fourfold, or 1.5 eV, apart. RPBE has no dispersion term, so can put a state that dispersion binds, as it does a large adsorbed molecule, far too high. The methods' agreement is therefore also counted without it."], "members": [{"member": "Cl (monomer)", "note": "Its own record lists a doubt. It lies at whichever site of one amorphous patch its own search chose, so a difference from another member can be that of their sites. Its saddle is very loose, or another motion's.", "r²SCAN+rVV10": -2.02, "HSE06-D3(BJ)": -2.07, "rev-vdW-DF2": -1.82, "RPBE": -1.08}, {"member": "Et (monomer)", "note": "It lies at whichever site of one amorphous patch its own search chose, so a difference from another member can be that of their sites.", "r²SCAN+rVV10": -1.69, "HSE06-D3(BJ)": -1.6, "rev-vdW-DF2": -1.44, "RPBE": -0.04}], "agreement": {"margin": 0.03, "all methods but RPBE": {"on_each_member's_sign": {"agree": 2, "disagree": 0}, "on_each_pair's_order": {"agree": 1, "disagree": 0}}, "all methods": {"on_each_member's_sign": {"agree": 2, "disagree": 0}, "on_each_pair's_order": {"agree": 1, "disagree": 0}}, "HSE06-D3(BJ) against r²SCAN+rVV10": {"on_each_member's_sign": {"agree": 2, "disagree": 0}, "on_each_pair's_order": {"agree": 1, "disagree": 0}, "mean_difference": 0.02, "mean_absolute_difference_as_percent_of_the_mean_size": 3.8, "mean_absolute_difference_in_changes_between_members_as_percent_of_their_mean_size": 42.4}, "rev-vdW-DF2 against r²SCAN+rVV10": {"on_each_member's_sign": {"agree": 2, "disagree": 0}, "on_each_pair's_order": {"agree": 1, "disagree": 0}, "mean_difference": 0.225, "mean_absolute_difference_as_percent_of_the_mean_size": 12.1, "mean_absolute_difference_in_changes_between_members_as_percent_of_their_mean_size": 15.2}, "RPBE against r²SCAN+rVV10": {"on_each_member's_sign": {"agree": 2, "disagree": 0}, "on_each_pair's_order": {"agree": 1, "disagree": 0}, "mean_difference": 1.29, "mean_absolute_difference_as_percent_of_the_mean_size": 69.8, "mean_absolute_difference_in_changes_between_members_as_percent_of_their_mean_size": 215.2}}}, {"quantity": "the adsorption energy, in eV", "methods_and_checks": ["Plane-wave PAW DFT on slabs in VASP 6.6.1, with no zero-point terms. A learned potential proposed the structures, r²SCAN+rVV10 converged them, and any other method is a single point on those. This sort of step missed our check against measurements. Against 4 measured apparent activation energies, of silanes with silica's OH and of water with Al–CH₃, with zero-point terms added, r²SCAN+rVV10 was off by 0.27 eV on average (31% of their mean size), and too low in 2. On the same structures the error was 0.26 eV (30%) in HSE06-D3(BJ), 0.28 eV (33%) in rev-vdW-DF2, 0.48 eV (56%) in RPBE. Of 5 differences over 0.3 eV between those cases, r²SCAN+rVV10 had the right sign in 3, and was off by 0.45 eV (55%) on average. One reference was measured in supercritical CO₂, and one is our slope through two measured rates. No barrier of a metal precursor, or on a nitride, was checked. As a rough test of energies, one molecule's ligand exchanges in r²SCAN+rVV10 released this share of a whole cycle's measured heat, which includes the film's condensation: 72% for Al₂O₃. These checks, and any counts of repeated searches, are from calculations in our DFT code, another code. On our DFT code's structures for 81 cases, VASP's barriers and energies differed from that code's by a mean 0.016 eV in r²SCAN+rVV10 (1.4% of their mean size), by 0.009 eV or less in HSE06-D3(BJ) and RPBE (under 1%), and by 0.031 eV in rev-vdW-DF2 (3%). In the 38 quickest of 64 cases that were repeated whole, r²SCAN+rVV10's values differed by a median 0.013 eV (1%). But three of those searches ended with another path or site, and had values up to fourfold, or 1.5 eV, apart. RPBE has no dispersion term, so can put a state that dispersion binds, as it does a large adsorbed molecule, far too high. The methods' agreement is therefore also counted without it."], "members": [{"member": "Cl (monomer)", "note": "Its own record lists a doubt. In its adsorbed state a bond of the surface's own has already changed. It lies at whichever site of one amorphous patch its own search chose, so a difference from another member can be that of their sites.", "r²SCAN+rVV10": -3.02, "HSE06-D3(BJ)": -2.89, "rev-vdW-DF2": -2.57, "RPBE": -1.16}, {"member": "Et (monomer)", "note": "It lies at whichever site of one amorphous patch its own search chose, so a difference from another member can be that of their sites.", "r²SCAN+rVV10": -2.12, "HSE06-D3(BJ)": -2.08, "rev-vdW-DF2": -1.79, "RPBE": -0.33}], "agreement": {"margin": 0.03, "all methods but RPBE": {"on_each_member's_sign": {"agree": 2, "disagree": 0}, "on_each_pair's_order": {"agree": 1, "disagree": 0}}, "all methods": {"on_each_member's_sign": {"agree": 2, "disagree": 0}, "on_each_pair's_order": {"agree": 1, "disagree": 0}}, "HSE06-D3(BJ) against r²SCAN+rVV10": {"on_each_member's_sign": {"agree": 2, "disagree": 0}, "on_each_pair's_order": {"agree": 1, "disagree": 0}, "mean_difference": 0.085, "mean_absolute_difference_as_percent_of_the_mean_size": 3.3, "mean_absolute_difference_in_changes_between_members_as_percent_of_their_mean_size": 10.0}, "rev-vdW-DF2 against r²SCAN+rVV10": {"on_each_member's_sign": {"agree": 2, "disagree": 0}, "on_each_pair's_order": {"agree": 1, "disagree": 0}, "mean_difference": 0.39, "mean_absolute_difference_as_percent_of_the_mean_size": 15.2, "mean_absolute_difference_in_changes_between_members_as_percent_of_their_mean_size": 13.3}, "RPBE against r²SCAN+rVV10": {"on_each_member's_sign": {"agree": 2, "disagree": 0}, "on_each_pair's_order": {"agree": 1, "disagree": 0}, "mean_difference": 1.83, "mean_absolute_difference_as_percent_of_the_mean_size": 71.0, "mean_absolute_difference_in_changes_between_members_as_percent_of_their_mean_size": 7.8}}}, {"quantity": "the reaction energy, in eV", "methods_and_checks": ["Plane-wave PAW DFT on slabs in VASP 6.6.1, with no zero-point terms. A learned potential proposed the structures, r²SCAN+rVV10 converged them, and any other method is a single point on those. This sort of step missed our check against measurements. Against 4 measured apparent activation energies, of silanes with silica's OH and of water with Al–CH₃, with zero-point terms added, r²SCAN+rVV10 was off by 0.27 eV on average (31% of their mean size), and too low in 2. On the same structures the error was 0.26 eV (30%) in HSE06-D3(BJ), 0.28 eV (33%) in rev-vdW-DF2, 0.48 eV (56%) in RPBE. Of 5 differences over 0.3 eV between those cases, r²SCAN+rVV10 had the right sign in 3, and was off by 0.45 eV (55%) on average. One reference was measured in supercritical CO₂, and one is our slope through two measured rates. No barrier of a metal precursor, or on a nitride, was checked. As a rough test of energies, one molecule's ligand exchanges in r²SCAN+rVV10 released this share of a whole cycle's measured heat, which includes the film's condensation: 72% for Al₂O₃. These checks, and any counts of repeated searches, are from calculations in our DFT code, another code. On our DFT code's structures for 81 cases, VASP's barriers and energies differed from that code's by a mean 0.016 eV in r²SCAN+rVV10 (1.4% of their mean size), by 0.009 eV or less in HSE06-D3(BJ) and RPBE (under 1%), and by 0.031 eV in rev-vdW-DF2 (3%). In the 38 quickest of 64 cases that were repeated whole, r²SCAN+rVV10's values differed by a median 0.013 eV (1%). But three of those searches ended with another path or site, and had values up to fourfold, or 1.5 eV, apart. RPBE has no dispersion term, so can put a state that dispersion binds, as it does a large adsorbed molecule, far too high. The methods' agreement is therefore also counted without it."], "members": [{"member": "Cl (monomer)", "note": "Its own record lists a doubt. It lies at whichever site of one amorphous patch its own search chose, so a difference from another member can be that of their sites.", "r²SCAN+rVV10": -1.82, "HSE06-D3(BJ)": -1.92, "rev-vdW-DF2": -1.72, "RPBE": -1.41}, {"member": "Et (monomer)", "note": "It lies at whichever site of one amorphous patch its own search chose, so a difference from another member can be that of their sites.", "r²SCAN+rVV10": -3.28, "HSE06-D3(BJ)": -3.22, "rev-vdW-DF2": -3.04, "RPBE": -2.31}], "agreement": {"margin": 0.03, "all methods but RPBE": {"on_each_member's_sign": {"agree": 2, "disagree": 0}, "on_each_pair's_order": {"agree": 1, "disagree": 0}}, "all methods": {"on_each_member's_sign": {"agree": 2, "disagree": 0}, "on_each_pair's_order": {"agree": 1, "disagree": 0}}, "HSE06-D3(BJ) against r²SCAN+rVV10": {"on_each_member's_sign": {"agree": 2, "disagree": 0}, "on_each_pair's_order": {"agree": 1, "disagree": 0}, "mean_difference": -0.02, "mean_absolute_difference_as_percent_of_the_mean_size": 3.1, "mean_absolute_difference_in_changes_between_members_as_percent_of_their_mean_size": 11.0}, "rev-vdW-DF2 against r²SCAN+rVV10": {"on_each_member's_sign": {"agree": 2, "disagree": 0}, "on_each_pair's_order": {"agree": 1, "disagree": 0}, "mean_difference": 0.17, "mean_absolute_difference_as_percent_of_the_mean_size": 6.7, "mean_absolute_difference_in_changes_between_members_as_percent_of_their_mean_size": 9.6}, "RPBE against r²SCAN+rVV10": {"on_each_member's_sign": {"agree": 2, "disagree": 0}, "on_each_pair's_order": {"agree": 1, "disagree": 0}, "mean_difference": 0.69, "mean_absolute_difference_as_percent_of_the_mean_size": 27.1, "mean_absolute_difference_in_changes_between_members_as_percent_of_their_mean_size": 38.4}}}]}